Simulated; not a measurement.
{"material": "amorphous Mg₀.₅Y₀.₅O₀.₉₁N₀.₂₃ on monolayer WS₂", "family": "amorphous insulators on monolayer channels", "design": {"channel": "WS2", "host": "Y", "guest": "Mg", "share": 0.5, "nitrogen": 0.2}, "what": "one periodic stack of amorphous Mg₀.₅Y₀.₅O₀.₉₁N₀.₂₃ and monolayer WS₂, with two interfaces", "formula": "Mg29W12Y29H8N13O57S24", "method": "A stack is periodic, with one perfect trigonal prismatic sheet of 12 formula units between the two faces of a film of the insulator. The film was melted and quenched alone by the learned potential PET-MAD, with every mass set to 25 u, and four hydrogens on each face, which extra anions balance (two H₂O in an oxide). Restraints kept it within 21 Å, the anions apart, and each hydrogen on an anion near its face. That potential, with D3's dispersion, laid the sheet on the film and set the stack's height. Then r²SCAN+rVV10 relaxed its atoms for up to about eight steps at Γ, and r²SCAN at one other k-point lined up the sheet and the film's middle by the potentials at their atoms. The insulator's edges are medians over 6 cells of the glass alone, which PET-MAD quenched and r²SCAN relaxed. They are from PBE0 with 1/ε∞ of exact exchange, in one snapshot of PET-MAD's zero-point and 300 K vibrations. The sheet is cut from the 2H crystal, as r²SCAN+rVV10 relaxes that. Its edges are the free sheet's in HSE06, each moved as spin–orbit coupling moves r²SCAN's. The code is our DFT code, but for the crystal, the spin–orbit shifts and the glass's ε∞, which are VASP's.", "check_against_measurements": {"summary": "This method failed its check, against 20 barriers for holes by photoemission on MoS₂ and WS₂ of one or more layers. A change of insulator was 1.31 eV off (root mean square), where 0.5 was allowed and predicting no change gives 1.28. The values were 1.0 eV off, and the worst, one each of TiO₂ and ZnO, 2.5 eV. Three changes of channel on silica were 0.95 eV off, against 0.57. Six conduction edges by internal photoemission were from 0.4 eV too low to 1.4 eV too high. These figures are from before hydrogen was tethered to the anions in the melt. The channel's gap, which the barrier for electrons subtracts, is unchecked, as are the density, the permittivity and the bonds.", "properties": {}}, "caveats": ["The barriers rest on the dipoles of the film's faces, which the potential and the assumed amount of hydrogen set, and the standard errors leave that out. The potential feels no long-range field, and nothing keeps a film unpolarised. So a stack's barriers are for the film's middle, between faces whose own can differ by 2 eV. An insulator that is grown on a sheet may meet it quite differently, and its screening of the sheet's gap isn't included.", "A stack has a gap if r²SCAN gives it over 0.3 eV at its one k-point. The others are averaged in, and the mean is unsound if they are the majority.", "By our own rule, a cell is partly crystallised if its cations' strongest Bragg peak is over half a perfect crystal's. Glassy ones have 0.15 to 0.4 of it, and some lie between.", "The hybrid's gaps of these glasses can miss those of real films by about 2 eV either way. Silica's is 9.9 eV against a measured 8.9 (Afanas'ev and Stesmans, 2000).", "The quick quench leaves defects in some films, such as molecules of water, or silicon with under four anions."], "against_photoemission": "This very pair wasn't compared. In the check's Y₂O₃ on monolayer WS₂, the barrier for holes is 1.40 eV below one group's measured value. Nitrogen moves the valence edge, and this design may miss by another amount.", "this_stack": {"electron_barrier_ev": null, "hole_barrier_ev": null, "r2scan_gap_at_one_k_point_ev": 0.045}, "mean_of_all_stacks": {"electron_barrier_ev": null, "hole_barrier_ev": null, "percent_with_a_gap": 31.25}, "partly_crystallised": false, "strongest_bragg_peak_of_the_cations": 0.174, "closest_pair_across_without_hydrogen": {"atoms": "S–Mg", "angstrom": 2.78}, "hydrogens_on_no_anion": 0, "oxygens_with_two_or_more_hydrogens": 0, "quench_ps": 14.7, "structure_from_learned_potential": {"lattice_angstrom": [[10.97, 0.0, 0.0], [-5.485, 9.5, 0.0], [0.0, 0.0, 25.486]], "sites_fractional": [["W", 0.1874, 0.6766, 0.0604], ["S", 0.8511, 0.3394, 0.9997], ["S", 0.8557, 0.3427, 0.1223], ["W", 0.354, 0.008, 0.0617], ["S", 0.0201, 0.6744, 0.9988], ["S", 0.0203, 0.6767, 0.1204], ["W", 0.1878, 0.1739, 0.0603], ["S", 0.8516, 0.8392, 0.9989], ["S", 0.8553, 0.8406, 0.1224], ["W", 0.3535, 0.5074, 0.0619], ["S", 0.0197, 0.1733, 0.9991], ["S", 0.0199, 0.1711, 0.12], ["W", 0.5196, 0.8414, 0.064], ["S", 0.1876, 0.5082, 0.9996], ["S", 0.1858, 0.5097, 0.1211], ["W", 0.5195, 0.3407, 0.0623], ["S", 0.1891, 0.0081, 0.9988], ["S", 0.1855, 0.0069, 0.1219], ["W", 0.6879, 0.6737, 0.062], ["S", 0.355, 0.3426, 0.9999], ["S", 0.3502, 0.3401, 0.1235], ["W", 0.8538, 0.0055, 0.061], ["S", 0.5217, 0.6767, 0.003], ["S", 0.52, 0.6733, 0.124], ["W", 0.6864, 0.176, 0.0627], ["S", 0.3574, 0.8427, 0.0004], ["S", 0.3508, 0.8407, 0.1235], ["W", 0.8529, 0.5075, 0.0606], ["S", 0.5208, 0.1747, 0.0008], ["S", 0.5191, 0.1744, 0.124], ["W", 0.0204, 0.8419, 0.0599], ["S", 0.6849, 0.506, 0.0], ["S", 0.6882, 0.5078, 0.1231], ["W", 0.0191, 0.3403, 0.06], ["S", 0.6856, 0.0078, 0.0034], ["S", 0.6909, 0.0105, 0.1243], ["O", 0.8142, 0.322, 0.4677], ["O", 0.4178, 0.6565, 0.8917], ["Mg", 0.183, 0.2763, 0.5677], ["N", 0.0527, 0.4172, 0.3308], ["O", 0.558, 0.7455, 0.7953], ["Y", 0.3008, 0.5754, 0.5124], ["N", 0.3278, 0.1491, 0.7679], ["Y", 0.5657, 0.2246, 0.7735], ["Y", 0.6106, 0.0386, 0.3215], ["O", 0.4598, 0.3527, 0.2725], ["Mg", 0.1928, 0.5969, 0.7414], ["O", 0.0372, 0.7723, 0.3064], ["O", 0.2331, 0.785, 0.7173], ["Y", 0.9756, 0.316, 0.7919], ["O", 0.2929, 0.3318, 0.5032], ["N", 0.9898, 0.5635, 0.2356], ["O", 0.2924, 0.7975, 0.4733], ["Y", 0.1825, 0.1178, 0.4609], ["O", 0.746, 0.4466, 0.316], ["O", 0.7683, 0.8287, 0.5711], ["O", 0.4557, 0.5617, 0.3548], ["Y", 0.0246, 0.4278, 0.424], ["O", 0.0093, 0.8856, 0.4663], ["N", 0.5225, 0.9797, 0.4017], ["N", 0.1933, 0.2503, 0.3884], ["Mg", 0.2492, 0.4508, 0.3476], ["Y", 0.95, 0.7556, 0.8603], ["Y", 0.3138, 0.1719, 0.679], ["Mg", 0.0719, 0.6197, 0.3366], ["N", 0.7382, 0.6106, 0.833], ["Y", 0.3239, 0.3617, 0.7798], ["Mg", 0.5585, 0.6179, 0.8515], ["N", 0.0771, 0.9864, 0.6721], ["O", 0.8616, 0.6367, 0.6851], ["O", 0.2415, 0.2981, 0.641], ["Mg", 0.2988, 0.341, 0.2365], ["Y", 0.8832, 0.388, 0.5505], ["N", 0.3872, 0.0894, 0.6118], ["Mg", 0.253, 0.8979, 0.3157], ["O", 0.8647, 0.9297, 0.3685], ["Y", 0.3652, 0.9193, 0.5485], ["Mg", 0.9331, 0.6536, 0.6098], ["Mg", 0.6215, 0.8563, 0.5306], ["O", 0.0744, 0.0739, 0.5536], ["Y", 0.0737, 0.3529, 0.6621], ["Mg", 0.4103, 0.4887, 0.6548], ["Mg", 0.1254, 0.4853, 0.2562], ["O", 0.969, 0.288, 0.883], ["Mg", 0.8549, 0.6258, 0.2727], ["O", 0.3106, 0.5115, 0.2594], ["O", 0.3536, 0.0885, 0.4913], ["O", 0.9691, 0.4952, 0.6266], ["O", 0.6978, 0.6688, 0.2772], ["Mg", 0.7652, 0.1338, 0.8604], ["N", 0.1313, 0.7862, 0.5798], ["Mg", 0.7599, 0.8584, 0.302], ["Mg", 0.161, 0.6141, 0.5996], ["Y", 0.4133, 0.7447, 0.3919], ["O", 0.7976, 0.8757, 0.7157], ["O", 0.2819, 0.5717, 0.6776], ["O", 0.9743, 0.5768, 0.8748], ["Y", 0.6503, 0.9376, 0.7504], ["O", 0.22, 0.9867, 0.3832], ["O", 0.5049, 0.4739, 0.5907], ["Mg", 0.6005, 0.5056, 0.3287], ["Mg", 0.8432, 0.4459, 0.6877], ["O", 0.4297, 0.4096, 0.8577], ["Y", 0.6286, 0.1259, 0.6302], ["Y", 0.7355, 0.4506, 0.4187], ["N", 0.9784, 0.6006, 0.409], ["O", 0.5694, 0.924, 0.6715], ["O", 0.7457, 0.2872, 0.8283], ["Y", 0.4776, 0.2738, 0.5503], ["O", 0.6245, 0.9623, 0.8897], ["Y", 0.9838, 0.1559, 0.3403], ["O", 0.6761, 0.2593, 0.7023], ["O", 0.2601, 0.5282, 0.4259], ["Mg", 0.496, 0.6465, 0.2825], ["N", 0.4979, 0.4567, 0.7237], ["O", 0.8693, 0.1671, 0.6326], ["Y", 0.1726, 0.5796, 0.88], ["Mg", 0.9107, 0.9363, 0.517], ["Mg", 0.7165, 0.8026, 0.4257], ["Y", 0.0089, 0.0216, 0.7547], ["Mg", 0.7792, 0.4589, 0.8584], ["O", 0.7353, 0.6444, 0.3993], ["O", 0.5902, 0.4254, 0.4841], ["Mg", 0.4684, 0.832, 0.8459], ["O", 0.7224, 0.2182, 0.2577], ["Y", 0.058, 0.7135, 0.4927], ["O", 0.1591, 0.1646, 0.2751], ["O", 0.5159, 0.343, 0.3823], ["O", 0.1956, 0.4955, 0.807], ["Mg", 0.378, 0.7783, 0.6627], ["Y", 0.6967, 0.0959, 0.4537], ["O", 0.856, 0.5874, 0.5394], ["Mg", 0.1551, 0.9752, 0.5984], ["Mg", 0.3545, 0.9735, 0.4314], ["O", 0.078, 0.5277, 0.5035], ["O", 0.6001, 0.0208, 0.5411], ["O", 0.5704, 0.8281, 0.3166], ["Mg", 0.0515, 0.7954, 0.7054], ["O", 0.6762, 0.3056, 0.5809], ["O", 0.3675, 0.7307, 0.582], ["O", 0.1056, 0.2551, 0.7431], ["O", 0.8065, 0.1921, 0.3708], ["Y", 0.6608, 0.6048, 0.5372], ["O", 0.2726, 0.7379, 0.3328], ["O", 0.2703, 0.788, 0.8513], ["O", 0.8436, 0.0831, 0.7966], ["O", 0.7819, 0.964, 0.4751], ["O", 0.1391, 0.4235, 0.5785], ["O", 0.4304, 0.0767, 0.2966], ["Y", 0.3322, 0.1953, 0.3381], ["Mg", 0.8477, 0.3436, 0.314], ["N", 0.5372, 0.6795, 0.4799], ["Mg", 0.839, 0.1627, 0.2202], ["O", 0.5103, 0.0035, 0.792], ["Y", 0.436, 0.455, 0.4334], ["Y", 0.8728, 0.9701, 0.6373], ["Y", 0.9706, 0.8055, 0.3831], ["Mg", 0.5796, 0.2713, 0.2666], ["O", 0.9958, 0.4472, 0.7277], ["O", 0.8427, 0.0433, 0.2725], ["N", 0.0354, 0.8481, 0.7862], ["O", 0.0398, 0.3086, 0.2158], ["Y", 0.2712, 0.9205, 0.787], ["Y", 0.7063, 0.647, 0.7448], ["H", 0.0619, 0.3401, 0.1802], ["H", 0.9362, 0.4902, 0.2073], ["H", 0.0505, 0.6532, 0.2148], ["H", 0.0872, 0.0966, 0.2523], ["H", 0.3867, 0.3756, 0.8914], ["H", 0.6221, 0.9469, 0.9268], ["H", 0.0128, 0.2491, 0.9048], ["H", 0.4466, 0.679, 0.9278]]}, "structure_after_r2scan": {"lattice_angstrom": [[10.97, 0.0, 0.0], [-5.485, 9.5, 0.0], [0.0, 0.0, 25.486]], "sites_fractional": [["W", 0.2452, 0.7346, 0.0577], ["S", 0.9089, 0.399, 0.9955], ["S", 0.9081, 0.4013, 0.1168], ["W", 0.411, 0.0639, 0.0573], ["S", 0.0778, 0.7344, 0.9953], ["S", 0.0769, 0.7337, 0.1183], ["W", 0.2451, 0.2321, 0.056], ["S", 0.91, 0.8981, 0.9953], ["S", 0.9119, 0.8982, 0.1198], ["W", 0.4093, 0.5654, 0.058], ["S", 0.0779, 0.2318, 0.9951], ["S", 0.0826, 0.2313, 0.1177], ["W", 0.5759, 0.899, 0.0593], ["S", 0.2407, 0.5639, 0.9969], ["S", 0.2413, 0.5648, 0.1188], ["W", 0.5792, 0.4001, 0.0572], ["S", 0.2455, 0.0651, 0.9951], ["S", 0.245, 0.0664, 0.1184], ["W", 0.7459, 0.7317, 0.0582], ["S", 0.4124, 0.4013, 0.9956], ["S", 0.4101, 0.398, 0.1188], ["W", 0.9154, 0.0657, 0.0578], ["S", 0.5796, 0.7345, 0.9984], ["S", 0.5774, 0.7308, 0.1199], ["W", 0.7416, 0.2333, 0.0574], ["S", 0.4128, 0.8984, 0.9962], ["S", 0.4094, 0.899, 0.1202], ["W", 0.9098, 0.5678, 0.0565], ["S", 0.5766, 0.232, 0.9954], ["S", 0.5755, 0.2323, 0.119], ["W", 0.0768, 0.9002, 0.057], ["S", 0.7443, 0.5667, 0.995], ["S", 0.7447, 0.5654, 0.1193], ["W", 0.0752, 0.3958, 0.0572], ["S", 0.7457, 0.0661, 0.9984], ["S", 0.7476, 0.068, 0.1196], ["O", 0.7948, 0.3085, 0.4682], ["O", 0.4131, 0.6376, 0.894], ["Mg", 0.1707, 0.2557, 0.5724], ["N", 0.0398, 0.4025, 0.3318], ["O", 0.55, 0.7286, 0.7964], ["Y", 0.2898, 0.543, 0.5182], ["N", 0.3166, 0.1358, 0.7679], ["Y", 0.5546, 0.2586, 0.7698], ["Y", 0.5815, 0.0164, 0.3259], ["O", 0.4498, 0.3391, 0.2729], ["Mg", 0.1827, 0.5845, 0.7463], ["O", 0.0194, 0.7534, 0.3084], ["O", 0.2257, 0.772, 0.7207], ["Y", 0.9538, 0.2974, 0.7933], ["O", 0.2793, 0.3126, 0.5062], ["N", 0.9799, 0.5548, 0.2355], ["O", 0.2708, 0.783, 0.4715], ["Y", 0.163, 0.1002, 0.4621], ["O", 0.7301, 0.4264, 0.3178], ["O", 0.751, 0.8115, 0.5721], ["O", 0.4274, 0.5402, 0.3536], ["Y", 0.0068, 0.4126, 0.429], ["O", 0.9912, 0.8673, 0.4674], ["N", 0.5067, 0.9613, 0.4068], ["N", 0.1705, 0.2294, 0.3912], ["Mg", 0.2227, 0.4242, 0.3573], ["Y", 0.9459, 0.7464, 0.8629], ["Y", 0.289, 0.1368, 0.6798], ["Mg", 0.0594, 0.6038, 0.3383], ["N", 0.7335, 0.5984, 0.8362], ["Y", 0.3066, 0.359, 0.7746], ["Mg", 0.5489, 0.5976, 0.8514], ["N", 0.0587, 0.9616, 0.6728], ["O", 0.8538, 0.6223, 0.6893], ["O", 0.2329, 0.2786, 0.6461], ["Mg", 0.3, 0.3381, 0.2358], ["Y", 0.8475, 0.3762, 0.5505], ["N", 0.3642, 0.0651, 0.6102], ["Mg", 0.2327, 0.8809, 0.3183], ["O", 0.8439, 0.9093, 0.3683], ["Y", 0.3518, 0.902, 0.5477], ["Mg", 0.92, 0.6438, 0.6137], ["Mg", 0.6087, 0.8408, 0.5303], ["O", 0.0524, 0.0556, 0.5565], ["Y", 0.0638, 0.3416, 0.6648], ["Mg", 0.4056, 0.4672, 0.6585], ["Mg", 0.1156, 0.4699, 0.2568], ["O", 0.9488, 0.2813, 0.8824], ["Mg", 0.8387, 0.6073, 0.2743], ["O", 0.305, 0.5116, 0.2427], ["O", 0.3361, 0.073, 0.4919], ["O", 0.9517, 0.4777, 0.6259], ["O", 0.682, 0.651, 0.2772], ["Mg", 0.7018, 0.1036, 0.8482], ["N", 0.1133, 0.7706, 0.5784], ["Mg", 0.7478, 0.8434, 0.2992], ["Mg", 0.1314, 0.5906, 0.5896], ["Y", 0.3868, 0.7262, 0.4], ["O", 0.7829, 0.8614, 0.7159], ["O", 0.2843, 0.5465, 0.69], ["O", 0.97, 0.5686, 0.8815], ["Y", 0.631, 0.9194, 0.7489], ["O", 0.2001, 0.9715, 0.384], ["O", 0.4833, 0.4617, 0.5896], ["Mg", 0.5815, 0.4918, 0.3285], ["Mg", 0.8316, 0.4295, 0.6889], ["O", 0.4143, 0.3926, 0.8516], ["Y", 0.6124, 0.1071, 0.6321], ["Y", 0.7142, 0.4293, 0.4173], ["N", 0.9612, 0.5839, 0.4109], ["O", 0.5426, 0.9037, 0.6719], ["O", 0.7298, 0.2849, 0.8237], ["Y", 0.454, 0.2558, 0.5502], ["O", 0.6111, 0.947, 0.896], ["Y", 0.9647, 0.1359, 0.3429], ["O", 0.6586, 0.2444, 0.7023], ["O", 0.24, 0.5058, 0.4314], ["Mg", 0.4705, 0.634, 0.283], ["N", 0.5042, 0.4397, 0.7284], ["O", 0.8538, 0.1505, 0.6388], ["Y", 0.1629, 0.5606, 0.8812], ["Mg", 0.8927, 0.917, 0.518], ["Mg", 0.6951, 0.7854, 0.4245], ["Y", 0.9917, 0.0058, 0.7554], ["Mg", 0.7777, 0.4488, 0.8618], ["O", 0.7112, 0.623, 0.3997], ["O", 0.5754, 0.4081, 0.4849], ["Mg", 0.4626, 0.8117, 0.8482], ["O", 0.7016, 0.1918, 0.2614], ["Y", 0.0424, 0.6986, 0.4922], ["O", 0.1502, 0.1714, 0.2728], ["O", 0.4948, 0.3253, 0.3818], ["O", 0.1816, 0.475, 0.8095], ["Mg", 0.3565, 0.7453, 0.663], ["Y", 0.6848, 0.0816, 0.4554], ["O", 0.8401, 0.5762, 0.5425], ["Mg", 0.1356, 0.9561, 0.5978], ["Mg", 0.3373, 0.9622, 0.4317], ["O", 0.0624, 0.5122, 0.5106], ["O", 0.5867, 0.0042, 0.5427], ["O", 0.5613, 0.8189, 0.3133], ["Mg", 0.0433, 0.7802, 0.7109], ["O", 0.6474, 0.2866, 0.5838], ["O", 0.3416, 0.7077, 0.5836], ["O", 0.0848, 0.2362, 0.7442], ["O", 0.7887, 0.173, 0.3717], ["Y", 0.6445, 0.5893, 0.5376], ["O", 0.2604, 0.7265, 0.3361], ["O", 0.2641, 0.7669, 0.8514], ["O", 0.8204, 0.0672, 0.7951], ["O", 0.7667, 0.946, 0.4751], ["O", 0.1406, 0.4103, 0.584], ["O", 0.4088, 0.0602, 0.2997], ["Y", 0.3088, 0.1799, 0.3379], ["Mg", 0.8332, 0.3233, 0.3152], ["N", 0.52, 0.6629, 0.4804], ["Mg", 0.8192, 0.1397, 0.2241], ["O", 0.5144, 0.9923, 0.8025], ["Y", 0.423, 0.439, 0.4344], ["Y", 0.8608, 0.9564, 0.6374], ["Y", 0.9495, 0.7877, 0.3843], ["Mg", 0.5676, 0.2566, 0.2729], ["O", 0.9864, 0.4369, 0.7294], ["O", 0.8583, 0.0278, 0.2684], ["N", 0.0327, 0.8413, 0.7901], ["O", 0.0004, 0.3031, 0.2115], ["Y", 0.2755, 0.9161, 0.7901], ["Y", 0.7023, 0.6398, 0.7476], ["H", 0.0148, 0.3515, 0.1788], ["H", 0.9369, 0.4857, 0.2051], ["H", 0.0409, 0.6503, 0.2182], ["H", 0.061, 0.1088, 0.2555], ["H", 0.3667, 0.3579, 0.8846], ["H", 0.6622, 0.9209, 0.9195], ["H", 0.9814, 0.2253, 0.9001], ["H", 0.4488, 0.6765, 0.9282]]}, "definitions": "The barrier for holes is the channel's valence edge less the insulator's, and that for electrons is the insulator's conduction edge less the channel's. By our own rule, the glass's valence edge passes over one filled level for every 20 anions, which in oxides usually puts it 0.2 to 0.7 eV under the highest, and with nitrogen can put it further. Its conduction edge passes over up to as many empty levels that are spread over fewer than ten atoms.", "notes_on_the_results": {"why_null": "Most of this design's stacks have no gap, so charge can cross their interfaces and pin the line-up. The mean barriers are left null, as are those of each stack with no gap."}, "run_times": ["r²SCAN and HSE06 on the channel in our DFT code, 2 runs (3 to 12 atoms): 22 to 28 s each on 16 vCPUs (AMD EPYC, Intel Xeon).", "melt, quench and vibrations of the glass with PET-MAD, 6 runs (111 atoms): 2,197 to 2,276 s each on 4 vCPUs (AMD EPYC).", "r²SCAN relaxation of the glass in our DFT code, 6 runs (111 atoms): 124 to 615 s each on 16 vCPUs (AMD EPYC, Intel Xeon).", "levels of the glass in our DFT code, once with HSE06 and twice with dielectric-dependent PBE0, 6 runs (111 atoms): 266 to 409 s each on 16 vCPUs (AMD EPYC).", "melt and quench of the film with PET-MAD, 16 runs (136 atoms): 1,553 to 2,861 s each on 4 vCPUs (AMD EPYC).", "relaxation of the sheet on the film with PET-MAD and D3, 16 runs (172 atoms): 192 to 574 s each on 4 vCPUs (AMD EPYC, Intel Xeon).", "r²SCAN+rVV10 relaxation of the stack in our DFT code, 16 runs (172 atoms): 74 to 234 s each on 16 vCPUs (AMD EPYC)."]}